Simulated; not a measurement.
{"formula": "Zn3Al2Se6", "space_group": "R3", "property": "Seebeck coefficient against doping and temperature", "of": {"carriers": "electrons"}, "method": {"name": "Boltzmann equation at a constant relaxation time, on r²SCAN's bands with spin–orbit coupling", "program": "The DFT code and BoltzTraP2 26.3.1", "known_error": "In our only tests with gaps over 1 eV in r²SCAN, on three oxides and TiCoSb, whose gaps reach 2.2 eV, it fell short of all 14 measured coefficients, typically by a third."}, "notes": ["BoltzTraP2 interpolated the bands from 127 k-points that symmetry leaves distinct, and misses further points near the edges by about 1 meV.", "Each mass is that of one parabolic band with as many electrons and the same conductivity or Seebeck coefficient.", "The values without an axis are for grains of all orientations side by side.", "While one sign of carrier conducts, the coefficient depends on how the relaxation time changes with energy, and not on its length. The second set of values has scattering in proportion to the density of states, which in doped crystals missed measurements by more, nearly always falling short, and sometimes had the wrong sign.", "Doping only moves the Fermi level in the static crystal's bands, which is crude at 10²¹ per cm³. Phonon drag and polarons are left out, and whether the crystal can be so doped or so heated isn't calculated.", "The remaining notes are on the crystal's structure and ground state.", "The gap in r²SCAN is typically 20 to 30% too narrow, by our tests."], "caution": "Some of these results are doubtful; see the notes after them.", "structure": {"cell": {"a": 6.871, "c": 19.322}, "sites": [["Zn", "9b", 0.0058, 0.3153, 0], ["Al", "3a", 0, 0, 0.1646], ["Al", "3a", 0, 0, 0.501], ["Se", "3a", 0, 0, 0.29], ["Se", "3a", 0, 0, 0.6267], ["Se", "3a", 0, 0, 0.9476], ["Se", "9b", 0.0031, 0.3348, 0.1273]], "relaxed_in": "r²SCAN", "starting_structure": "a calculated one, made by putting other elements into a structure from the Materials Project or the Crystallography Open Database and relaxing it with the learned potential PET-OMat"}, "values": {"net_doping_per_cm3": [1e+18, 1e+19, 1e+20, 1e+21], "seebeck_coefficient_microvolt_per_K": {"300 K": [-272, -106, -28, null], "600 K": [-362, -177, -58, null], "900 K": [-420, -230, -98, null]}, "seebeck_coefficient_with_scattering_by_density_of_states_microvolt_per_K": {"300 K": [-224, -70, -9, null], "600 K": [-309, -129, -18, null], "900 K": [-360, -172, -29, null]}, "seebeck_coefficient_by_axis_microvolt_per_K": {"a": {"300 K": [-272, -106, -27, null], "600 K": [-362, -177, -57, null], "900 K": [-419, -229, -97, null]}, "c": {"300 K": [-273, -106, -28, null], "600 K": [-363, -178, -60, null], "900 K": [-422, -232, -99, null]}}, "conductivity_over_relaxation_time_1e18_per_ohm_m_s": {"300 K": [0.15, 1.5, 11, null], "600 K": [0.14, 1.4, 11, null], "900 K": [0.14, 1.3, 11, null]}, "conductivity_over_relaxation_time_by_axis_1e18_per_ohm_m_s": {"a": {"300 K": [0.15, 1.4, 11, null], "600 K": [0.14, 1.3, 11, null], "900 K": [0.13, 1.3, 10, null]}, "c": {"300 K": [0.16, 1.6, 13, null], "600 K": [0.16, 1.5, 12, null], "900 K": [0.15, 1.4, 12, null]}}, "fermi_level_above_the_conduction_band_bottom_eV": {"300 K": [-0.01, 0.09, 0.38, null], "600 K": [-0.08, 0.06, 0.37, null], "900 K": [-0.18, 0.02, 0.34, null]}, "conductivity_mass_in_electron_masses": {"300 K": [0.18, 0.19, 0.25, null], "600 K": [0.2, 0.2, 0.25, null], "900 K": [0.21, 0.21, 0.26, null]}, "seebeck_mass_in_electron_masses": {"300 K": [0.18, 0.18, 0.2, null], "600 K": [0.18, 0.18, 0.21, null], "900 K": [0.19, 0.19, 0.25, null]}, "highest_power_factor_over_relaxation_time_1e10_W_per_m_K2_s": {"300 K": 1.7, "600 K": 5.7, "900 K": 18}, "doping_at_that_power_factor_per_cm3": {"300 K": 6e+18, "600 K": 2e+20, "900 K": 2e+20}, "seebeck_coefficient_at_that_power_factor_microvolt_per_K": {"300 K": -134, "600 K": -56, "900 K": -94}, "with_a_coefficient_of_at_least_100_microvolt_per_K": {"highest_power_factor_over_relaxation_time_1e10_W_per_m_K2_s": {"600 K": 4.6, "900 K": 9.8}, "doping_at_that_power_factor_per_cm3": {"600 K": 2e+19, "900 K": 9e+19}, "seebeck_coefficient_at_that_power_factor_microvolt_per_K": {"600 K": -133, "900 K": -101}}, "gap_of_these_bands_eV": 2.31}, "ground_state": {"method": "r²SCAN", "program": "dft", "energy_above_hull_meV_per_atom": 21, "magnetic_order": "none"}, "notes_on_the_results": {"notes": ["The bands have a gap of 2.31 eV, against a gap of 2.37 eV without spin–orbit coupling.", "Within 0.3 eV of their bottom, the conduction bands have minima at Γ (one valley).", "A null Seebeck coefficient at one doping is where the Fermi level would lie over 0.5 eV beyond the gap, which wasn't calculated.", "The highest power factor is sought among the dopings of 10¹⁷ to 10²¹ per cm³ that give the coefficient the carriers' own sign, and leave the Fermi level within 0.5 eV of the gap. At 600 and 900 K it is still rising at one of those limits. At 600 and 900 K its coefficient is under 100 μV/K in size, so the carriers' own conduction of heat would leave a poor thermoelectric."]}, "run_times": {"this_property": ["r²SCAN+SOC single point with band energies, 3 runs (11 atoms, 50 k-points): from 18 s (bands at 27 k-points) to 42 s (bands at 97 k-points) on 16 vCPUs (AMD EPYC), summing to 80 s.", "BoltzTraP2, band interpolation and Boltzmann transport (11 atoms, 14 bands, 127 irreducible k-points): 6 s on 4 vCPUs (Intel Xeon).", "BoltzTraP2, band interpolation and search for valleys (11 atoms, 14 bands, 127 irreducible k-points): 3 s on 4 vCPUs (Intel Xeon).", "Together these used 22 vCPU-minutes."]}}